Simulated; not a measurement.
{"formula": "RbF2", "space_group": "I4/mmm", "property": "electric field gradients and quadrupole couplings", "method": {"name": "r²SCAN", "program": "dft", "known_error": "In our tests on 74 crystals, none a known magnet or with a U, 83 quadrupole couplings lay typically 10% from the measured ones, but small ones can be far off, and in four salts with nearly degenerate d orbitals Fe's Mössbauer splittings were mostly 1.6 to 3 times too large."}, "notes": ["The gradients are for atoms at rest. Vzz is the tensor's principal value of largest size. A coupling is the size of eQVzz/h, for the isotope's tabulated quadrupole moment Q (Stone, IAEA, INDC(NDS)-0833, 2021).", "The gradients are those of the magnetic state, whose order, uneven filling of the orbitals or slight distortion can give a site a gradient or an asymmetry that the structure's symmetry forbids. Where it makes a site's atoms differ, the largest is given. An NQR line leaves out the hyperfine field of that order, which would split it.", "The remaining notes are on the crystal's structure and ground state.", "Where the moments lie on non-metals, the gap in r²SCAN can be far narrower than a hybrid functional's.", "r²SCAN can choose the wrong magnetic order, or give one to a crystal that really has none."], "caution": "The crystal's structure or ground state is in some doubt; see the notes after the results.", "structure": {"cell": {"a": 3.888, "c": 7.641}, "sites": [["Rb", "2a", 0, 0, 0], ["F", "4e", 0, 0, 0.3724]], "relaxed_in": "r²SCAN", "starting_structure": "a calculated one from the Alexandria database"}, "values": {"sites": {"Rb": {"Vzz_1e21_V_per_m2": 0.75, "asymmetry": 0.0, "Vzz_axis": "along c (towards a neighbouring F)", "isotope": "87Rb", "quadrupole_coupling_size_MHz": 2.41, "highest_NQR_line_MHz": 1.21}, "F": {"Vzz_1e21_V_per_m2": 25.4, "asymmetry": 0.0}}}, "ground_state": {"method": "r²SCAN", "program": "dft", "energy_above_hull_meV_per_atom": 0, "magnetic_order": "antiferromagnetic", "kind_of_order_is_decided_in_this_method": false}, "notes_on_the_results": {"notes": ["The remaining notes are on the crystal's structure and ground state.", "The magnetic order is undecided, since the lowest states are too close to rank with confidence.", "The gap depends on the order: in r²SCAN and on the same k-points, another state, with a net moment of 1.0 μB per formula unit, has a gap that is 0.14 eV narrower."]}, "run_times": {"this_property": ["r²SCAN single point with electric field gradients (6 atoms, 500 k-points, spin-polarised): 8 s on 16 vCPUs (Intel Xeon)."]}}